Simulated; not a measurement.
{"formula": "La2MgMnO6", "space_group": "R-3", "property": "vacancy", "of": {"defect": "O vacancy", "charge": 0}, "method": {"name": "r²SCAN+U (U = 1.7 eV on Mn) supercell, relaxed in a fixed cell", "program": "dft", "known_error": ""}, "notes": ["It is in an antiferromagnetic supercell of 80 atoms that repeats every 10.9 Å.", "With a U, the energy of elemental O has a shift that is fitted to measured formation enthalpies.", "In the compound the chemical potential of O is at most its element's, and wherever it is lower, the vacancy costs less by as much.", "Only the neutral defect was calculated, though in a crystal with a gap a charged one may cost less.", "The remaining notes are on the crystal's structure and ground state.", "In our tests on oxides, the gap in r²SCAN with a U missed measured ones by 0.5 eV on average, and was about as often too wide as too narrow.", "r²SCAN+U can choose the wrong magnetic order, or give one to a crystal that really has none."], "values": {"formation_energy_with_its_atom_put_in_its_element_eV": 4.47, "element_as": "O₂'s fitted energy", "change_of_net_moment_muB": 0.0}, "structure": {"cell": {"a": 5.517, "c": 13.282}, "sites": [["La", "6c", 0, 0, 0.2505], ["Mg", "3a", 0, 0, 0], ["Mn", "3b", 0, 0, 0.5], ["O", "18f", 0.0138, 0.4483, 0.2479]], "relaxed_in": "r²SCAN+U (U = 1.7 eV on Mn)", "starting_structure": "a calculated one from the Materials Project"}, "ground_state": {"method": "r²SCAN+U", "program": "dft", "energy_above_hull_meV_per_atom": 0, "magnetic_order": "antiferromagnetic"}, "notes_on_the_results": {"notes": ["A magnetic order or a slight distortion makes its O atoms unlike, and this is the cheapest that was calculated.", "Relaxing moves the nearest atoms: 1 Mn by 0.01 Å inwards; 1 Mg by 0.11 Å outwards. The only distance that shortens by 0.4 Å or more, to under 3.6 Å, is O–O, from 3.43 to 2.99 Å.", "The crystal's gap in r²SCAN+U is 2.94 eV, and the vacancy leaves 1.0 electrons in it, about 0.8 eV above the valence band, and 1.0 electrons in it, about 1.7 eV above the valence band.", "Taken as a simple anion's, the vacancy frees two electrons. A U can hold them on single atoms, so relaxations were started with them on chosen atoms, and with none chosen. In the lowest, they go mainly to 1 Mn at 1.9 Å and 1 Mn at 4.6 Å from the empty site. The moment within those atoms' spheres is 3.1 to 3.3 μB, against 2.6 in the crystal. Of the three starts, one ended in that state. The start on 1 Mn at 1.9 Å and 1 Mn at 4.2 Å ended with them on 1 Mn at 1.9 Å and 1 Mn at 4.2 Å, 0.18 eV higher. The start on 1 Mn at 4.1 Å and 1 Mn at 4.2 Å ended with them on 1 Mn at 1.9 Å and 1 Mn at 4.1 Å, 0.08 eV higher. Other placements may be lower.", "A learned potential (PET-OMat) gave DFT its first guesses, and found no other low minimum by pushing the atoms around this vacancy. Also relaxed: another O, 0.01 eV higher (its largest move is O's 0.46 Å and its highest filled level lies about 1.7 eV above the valence band); a third O, 0.05 eV higher (its largest move is O's 0.49 Å and its highest filled level lies about 1.7 eV above the valence band)."]}, "run_times": {"this_property": ["The learned potential PET-OMat, relaxations of a supercell with a vacancy (79 atoms, 3 defect positions): 96 s on 16 vCPUs (AMD EPYC).", "r²SCAN+U relaxation in a fixed cell, 10 runs (9 k-points, spin-polarised): from 76 s (80 atoms, 5 steps) to 8.0 min (79 atoms, 11 steps) on 16 vCPUs (AMD EPYC), summing to 42 min.", "r²SCAN+U single point, 6 runs (spin-polarised): from 8 s (20 atoms, 36 k-points) to 88 s (79 atoms, 16 k-points) on 16 vCPUs (AMD EPYC), summing to 5.7 min.", "Together these used 13 vCPU-hours.", "Its runs, timed or not, include those on the perfect crystal, but not any shared ones behind its element's energy."]}}